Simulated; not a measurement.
{"property": "the formation energy and dipole of a step, from a vicinal face", "crystal": "CoSi₂, in the fluorite structure", "terrace": "(111)", "step": "the B step (close-packed, with a triangular microfacet)", "vicinal_face": "(331)", "PBEsol_sizes_ang": {"terraces' width": 7.59, "step's period": 3.76, "step's height": 3.07}, "series": ["The B step (close-packed, with a triangular microfacet) on CoSi₂(111), by the terraces' width", "The B step (close-packed, with a triangular microfacet) between (111) terraces, on the (331) faces of fluorite crystals, by the crystal"], "method": "Plane-wave PAW DFT in VASP 6.6.1, in r²SCAN+rVV10, PBEsol, RPBE and LDA, with the datasets Si and Co (made for PBE), a cutoff of 400 eV and 0.3 eV of first-order Methfessel–Paxton smearing, from which the energies are extrapolated to none. In rVV10, b is 11.95. PBEsol relaxed the atoms, keeping their symmetry, until no force passed 0.010 eV/Å, with rough real-space projectors and 27 k-points in the whole zone. Each method's energy is a single point on that structure, stretched to the method's own bulk lattice, on 120 k-points in PBEsol and as dense a mesh in the others. Each slab's energy includes a small correction for the truncation of its Ewald sum. The runs have no spin. There is no spin–orbit, zero-point or thermal term. No reconstruction was tried, though some real faces and edges have one.", "definitions": "A vicinal face is a regular staircase of terraces and steps, each one layer high. The step's energy is the face's energy less that of its terraces, for each period or length of step, so it includes the steps' interaction at this spacing. The terraces' part is read from a straight line through the energies of relaxed flat slabs of 3 to 8 layers, whose single points have 867 k-points, at as many Co atoms for the area projected on the terrace. That fit, and the mean that gives the terrace's work function, weight the thicker slabs more. A layer is the three atomic planes Si–Co–Si, and the terrace ends in a whole one. The edge can end at different rows of atoms, and 3 such endings are given, from the lowest in PBEsol up. Each is the one that lacks fewest neighbours for its composition, of those in which each of the layer's planes ends in a whole row. Compositions that are off by 1.5 atoms or more in each period weren't tried, nor edges with a singly bonded atom. No edge with partly filled rows or swapped atoms was tried. An edge with more or less Si has an energy that depends on the chemical potentials. It's given midway between the limits that the pure elements set at 0 K, and at each limit, though other compounds may narrow that range. The dipole is the fall in the work function from the flat terrace's, times the face's area for each period of step and the vacuum's permittivity, and is positive with its positive end outward. Each slab was cut from the bulk crystal with a centre of inversion, so that its two faces are alike, and no atom is held. Lengths are in Å, and atoms are listed from the outermost in. Neighbours are those within 2.76 Å as cut. An atom's move and the mean change in its distances to them are from the slab as cut. Its d centre is the mean energy of its filled d states, relative to the Fermi level.", "known_errors": "This method missed our check against 13 measured step energies, some of which are free energies at high temperature. r²SCAN+rVV10's median error was 17% (PBEsol 11%, LDA 14%, RPBE 41%), within our mark of 20%, but only 61% of clearly different pairs came in the right order, where we asked for 80%. Its eight values on Cu, Ag, Pt and Pb were all within 20%, and two on TiN(100) within 31%. On Nb(110) it was five times the measured value, whose surface probably held oxygen. Its dipoles were 28% under the measured one on Cu(111), and 76% under on Pt(111). In PBEsol tests, steps' energies on Cu(111), Cu(100), Ru(0001), Mo(110) and Ir(111) stayed within ±1.5% in slabs 16 to 24 Å thick. Al's were up to 17% higher at 18 Å than at 24 Å with a denser k-mesh and wider smearing, and their dipoles were up to 3.5 times as large, or of the other sign. From 24 to 36 Å, four of Al's then stayed within ±3%, though their dipoles still moved by 10 to 28%. One on Ir(110) varied by ±9% from 18 to 30 Å, one on Pb(100) by ±10% from 18 to 24 Å, and one on Pb(111) by ±13% from 18 to 36 Å. On wide terraces of Cu and Ag, a k-mesh 1.7 times as dense each way moved them by 1 to 3%. Relaxing in each method moved those on Cu, Ru, Mo and TiN(100) by at most 0.5%. None of 13 steps found a lower structure when shaken in a cell twice as long.", "endings": [{"ending": "the first, in which the atom with fewest neighbours is Co, with 6, and each period has no excess of either element", "step_energy_meV_per_period": {"r²SCAN+rVV10": 656, "PBEsol": 634, "RPBE": 503, "LDA": 675}, "step_energy_meV_per_ang": {"r²SCAN+rVV10": 174.7, "PBEsol": 168.8, "RPBE": 132.1, "LDA": 180.6}, "agreement": "The methods agree on its sign, and their range is 28% of their mean.", "changes_in_PBEsol's_energy_per_period_in_numerical_checks": {"a slab about 13 Å thick in place of 18": "-18 meV (3%)", "a k-mesh about 1.25 times as coarse each way": "+2 meV (0%)", "the two flat slabs of the nearest thicknesses in place of the line through all": "-22 meV (4%)"}, "trial_with_spin": "In r²SCAN+rVV10, on the relaxation's k-mesh and begun with 1 μB on each transition-metal atom, the thinner slab kept no moment over 0.05 μB.", "vicinal_face's_surface_energy_J_per_m2": {"r²SCAN+rVV10": 2.155, "PBEsol": 1.954, "RPBE": 1.505, "LDA": 2.044}, "vicinal_face's_work_function_eV": {"r²SCAN+rVV10": 5.05, "PBEsol": 4.95, "RPBE": 4.79, "LDA": 5.12}, "step_dipole_debye_per_period": {"r²SCAN+rVV10": 0.196, "PBEsol": 0.146, "RPBE": 0.166, "LDA": 0.126}, "change_in_PBEsol's_dipole_on_the_thinner_slab": "+0.020 debye (14%)", "in_PBEsol": {"missing_neighbours_per_period_beyond_the_terraces'": 1.33, "fall_in_the_step's_energy_by_relaxation_meV_per_period": 27, "slab": {"face": "(331)", "atoms": {"Si": 28, "Co": 14}, "thickness_in_the_terrace's_layers": 6.0, "cell_ang": [[3.757, 0.0, 0.0], [1.879, 8.188, 0.0], [0.0, 0.0, 28.5]], "upper_face's_atoms_that_lack_neighbours": ["Si at 2.82 1.95 22.34; 6 neighbours; moved by +0.00 +0.01 -0.14; bonds -2.0%", "Co at 0.94 3.27 22.18; 6 neighbours; moved by +0.00 +0.04 +0.00; bonds -0.2%; d centre -1.95 eV", "Si at 2.82 4.53 21.80; 7 neighbours; moved by +0.00 +0.00 -0.07; bonds -1.0%", "Si at 2.82 7.13 21.22; 7 neighbours; moved by +0.00 +0.02 -0.04; bonds -0.6%", "Co at 2.82 0.18 20.97; 7 neighbours; moved by +0.00 -0.03 +0.02; bonds -0.6%; d centre -2.21 eV"]}}}, {"ending": "the second, in which the atom with fewest neighbours is Si, with 4, and each period has 1 more Si atom than the crystal and its terraces would have", "step_energy_meV_per_period": {"r²SCAN+rVV10": 1271, "PBEsol": 1277, "RPBE": 1140, "LDA": 1348}, "step_energy_meV_per_ang": {"r²SCAN+rVV10": 338.7, "PBEsol": 339.8, "RPBE": 299.4, "LDA": 360.6}, "agreement": "The methods agree on its sign, and their range is 17% of their mean.", "step_energy_at_the_Co-rich_limit_meV_per_period": {"r²SCAN+rVV10": 1595, "PBEsol": 1714, "RPBE": 1458, "LDA": 1810}, "step_energy_at_the_Si-rich_limit_meV_per_period": {"r²SCAN+rVV10": 947, "PBEsol": 839, "RPBE": 822, "LDA": 886}, "changes_in_PBEsol's_energy_per_period_in_numerical_checks": {"a slab about 13 Å thick in place of 18": "+3 meV (0%)", "a k-mesh about 1.25 times as coarse each way": "+2 meV (0%)", "the two flat slabs of the nearest thicknesses in place of the line through all": "+5 meV (0%)"}, "trial_with_spin": "In r²SCAN+rVV10, on the relaxation's k-mesh and begun with 1 μB on each transition-metal atom, the thinner slab kept no moment over 0.05 μB.", "vicinal_face's_surface_energy_J_per_m2": {"r²SCAN+rVV10": 2.476, "PBEsol": 2.288, "RPBE": 1.828, "LDA": 2.398}, "vicinal_face's_work_function_eV": {"r²SCAN+rVV10": 5.37, "PBEsol": 5.24, "RPBE": 5.08, "LDA": 5.4}, "step_dipole_debye_per_period": {"r²SCAN+rVV10": -0.069, "PBEsol": -0.092, "RPBE": -0.078, "LDA": -0.105}, "change_in_PBEsol's_dipole_on_the_thinner_slab": "+0.030 debye (32%)", "in_PBEsol": {"missing_neighbours_per_period_beyond_the_terraces'": 3.33, "fall_in_the_step's_energy_by_relaxation_meV_per_period": 0, "slab": {"face": "(331)", "atoms": {"Si": 28, "Co": 13}, "thickness_in_the_terrace's_layers": 5.6, "cell_ang": [[3.757, 0.0, 0.0], [1.879, 8.188, 0.0], [0.0, 0.0, 28.5]], "upper_face's_atoms_that_lack_neighbours": ["Si at 3.76 6.03 22.50; 4 neighbours; moved by +0.00 +0.00 +0.03; bonds -2.3%", "Si at 1.88 0.32 21.83; 7 neighbours; moved by +0.00 -0.11 -0.03; bonds -0.5%", "Co at 3.76 1.64 21.58; 6 neighbours; moved by +0.00 -0.08 +0.02; bonds +0.1%; d centre -1.91 eV", "Si at 1.88 2.95 21.24; 7 neighbours; moved by +0.00 -0.07 -0.02; bonds -0.7%", "Si at 1.88 5.52 20.82; 9 neighbours; moved by +0.00 -0.08 +0.17; bonds +1.0%"]}}}, {"ending": "the third, in which the atom with fewest neighbours is Co, with 4, and each period has 1 fewer Si atom than the crystal and its terraces would have", "step_energy_meV_per_period": {"r²SCAN+rVV10": 1645, "PBEsol": 1645, "RPBE": 1241, "LDA": 1745}, "step_energy_meV_per_ang": {"r²SCAN+rVV10": 438.4, "PBEsol": 437.9, "RPBE": 326.0, "LDA": 466.8}, "agreement": "The methods agree on its sign, and their range is 32% of their mean.", "step_energy_at_the_Co-rich_limit_meV_per_period": {"r²SCAN+rVV10": 1321, "PBEsol": 1208, "RPBE": 923, "LDA": 1283}, "step_energy_at_the_Si-rich_limit_meV_per_period": {"r²SCAN+rVV10": 1970, "PBEsol": 2083, "RPBE": 1559, "LDA": 2207}, "changes_in_PBEsol's_energy_per_period_in_numerical_checks": {"a slab about 13 Å thick in place of 18": "-4 meV (0%)", "a k-mesh about 1.25 times as coarse each way": "+2 meV (0%)", "the two flat slabs of the nearest thicknesses in place of the line through all": "-22 meV (1%)"}, "trial_with_spin": "In r²SCAN+rVV10, on the relaxation's k-mesh and begun with 1 μB on each transition-metal atom, the thinner slab kept up to 0.44 μB on an atom, and changed in energy by -9 meV for each period of step, with its terrace and all that lies beneath.", "vicinal_face's_surface_energy_J_per_m2": {"r²SCAN+rVV10": 2.672, "PBEsol": 2.48, "RPBE": 1.879, "LDA": 2.607}, "vicinal_face's_work_function_eV": {"r²SCAN+rVV10": 4.68, "PBEsol": 4.65, "RPBE": 4.42, "LDA": 4.86}, "step_dipole_debye_per_period": {"r²SCAN+rVV10": 0.494, "PBEsol": 0.398, "RPBE": 0.476, "LDA": 0.331}, "change_in_PBEsol's_dipole_on_the_thinner_slab": "+0.019 debye (5%)", "in_PBEsol": {"missing_neighbours_per_period_beyond_the_terraces'": 3.33, "fall_in_the_step's_energy_by_relaxation_meV_per_period": 73, "slab": {"face": "(331)", "atoms": {"Si": 26, "Co": 14}, "thickness_in_the_terrace's_layers": 6.0, "cell_ang": [[3.757, 0.0, 0.0], [1.879, 8.188, 0.0], [0.0, 0.0, 27.8]], "upper_face's_atoms_that_lack_neighbours": ["Co at 0.94 3.07 21.72; 4 neighbours; moved by +0.00 -0.16 -0.10; bonds -3.4%; d centre -1.68 eV", "Si at 2.82 4.20 21.41; 6 neighbours; moved by +0.00 -0.33 -0.11; bonds -0.7%", "Si at 2.82 7.13 20.85; 7 neighbours; moved by +0.00 +0.02 -0.05; bonds +0.6%", "Co at 2.82 0.25 20.66; 6 neighbours; moved by +0.00 +0.04 +0.05; bonds +0.2%; d centre -1.96 eV", "Si at 0.94 1.50 20.19; 8 neighbours; moved by +0.00 -0.01 -0.10; bonds -1.9%"]}}}], "terrace's_surface_energy_J_per_m2": {"r²SCAN+rVV10": 1.955, "PBEsol": 1.751, "RPBE": 1.348, "LDA": 1.822}, "terrace's_work_function_eV": {"r²SCAN+rVV10": 5.29, "PBEsol": 5.13, "RPBE": 4.99, "LDA": 5.27}, "crystal's_formation_energy_eV_per_formula_unit": {"r²SCAN+rVV10": -1.3, "PBEsol": -1.75, "RPBE": -1.27, "LDA": -1.85}, "bulk_lattices_ang": {"r²SCAN+rVV10": {"a": 5.307}, "PBEsol": {"a": 5.313}, "RPBE": {"a": 5.385}, "LDA": {"a": 5.287}}, "doubts": ["Some of these results are doubtful; see the notes after them."], "notes_on_the_results": {"doubts": ["Of the second ending: The thinner slab moves PBEsol's dipole of -0.092 debye by 0.030, so the dipoles are only rough.", "Of the third ending: In r²SCAN+rVV10, spin lowers the thinner slab by 9 meV for each period of step, so that method's values, which are without spin, aren't of its lowest state. The other methods weren't tried with spin."]}, "run_times": ["r²SCAN+rVV10 fit of a bulk lattice, in VASP, 3 runs (2 to 3 atoms): 133 to 2,502 s each on 16 vCPUs (AMD EPYC, Intel Xeon).", "PBEsol fit of a bulk lattice, in VASP, 3 runs (2 to 3 atoms): 43 to 775 s each on 16 vCPUs (AMD EPYC).", "RPBE fit of a bulk lattice, in VASP, 3 runs (2 to 3 atoms): 58 to 839 s each on 16 vCPUs (AMD EPYC).", "LDA fit of a bulk lattice, in VASP, 3 runs (2 to 3 atoms): 46 to 757 s each on 16 vCPUs (AMD EPYC).", "PBEsol relaxation of a slab, in VASP, 4 runs (31 to 42 atoms): 321 to 1,438 s each on 32 vCPUs (AMD EPYC).", "r²SCAN+rVV10 single point of a slab, in VASP, 5 runs (31 to 42 atoms): 119 to 1,629 s each on 32 vCPUs (AMD EPYC, Intel Xeon).", "PBEsol relaxation of a slab, in VASP, 8 runs (9 to 30 atoms): 141 to 1,016 s each on 16 vCPUs (AMD EPYC, Intel Xeon).", "r²SCAN+rVV10 single point of a slab, in VASP, 9 runs (9 to 30 atoms): 129 to 1,472 s each on 16 vCPUs (AMD EPYC, Intel Xeon).", "PBEsol single point of a slab, in VASP, 7 runs (31 to 42 atoms): 321 to 775 s each on 32 vCPUs (AMD EPYC).", "PBEsol single point of a slab, in VASP, 8 runs (9 to 30 atoms): 120 to 653 s each on 16 vCPUs (AMD EPYC, Intel Xeon).", "RPBE single point of a slab, in VASP, 3 runs (40 to 42 atoms): 571 to 816 s each on 32 vCPUs (AMD EPYC).", "RPBE single point of a slab, in VASP, 6 runs (9 to 24 atoms): 90 to 521 s each on 16 vCPUs (AMD EPYC, Intel Xeon).", "LDA single point of a slab, in VASP, 3 runs (40 to 42 atoms): 564 to 880 s each on 32 vCPUs (AMD EPYC).", "LDA single point of a slab, in VASP, 6 runs (9 to 24 atoms): 70 to 552 s each on 16 vCPUs (AMD EPYC, Intel Xeon)."]}